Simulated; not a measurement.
{"formula": "CaAg12", "space_group": "I4/mmm", "property": "plasma frequency and Fermi velocity", "method": {"name": "r²SCAN", "program": "The DFT code and BoltzTraP2 26.3.1", "known_error": "In our tests on 28 metals, its plasma frequencies missed the measured ones by 13% in the median and were mostly too high, most of all in the magnets Fe and FeSn, at 1.7 and 2.6 times the measured."}, "notes": ["BoltzTraP2 interpolated the bands from 1503 irreducible k-points. The sums over the Fermi surface are at 300 K, without spin–orbit coupling. The plasma frequency is Drude's, unscreened. All electrons are taken to have one mean free path λ, which isn't calculated. Correlations that make electrons heavier are left out."], "structure": {"cell": {"a": 9.494, "c": 5.486}, "sites": [["Ca", "2a", 0, 0, 0], ["Ag", "8f", 0.25, 0.25, 0.25], ["Ag", "8i", 0.3521, 0, 0], ["Ag", "8j", 0.2833, 0.5, 0]], "relaxed_in": "r²SCAN", "starting_structure": "a calculated one from the Alexandria database"}, "values": {"plasma_frequency_eV": 6.57, "rms_fermi_velocity_1e5_m_per_s": 10.6, "resistivity_times_mean_free_path_1e-16_ohm_m2": 12.6, "lowest_plasma_frequency_eV": 6.44, "highest_plasma_frequency_eV": 6.63, "resistivity_times_mean_free_path_along_best_axis_1e-16_ohm_m2": 12.6, "resistivity_times_mean_free_path_along_worst_axis_1e-16_ohm_m2": 12.6}, "ground_state": {"method": "r²SCAN", "program": "dft", "energy_above_hull_meV_per_atom": 28, "magnetic_order": "none"}, "notes_on_the_results": {"notes": ["The plasma frequency is 6.63 eV in the ab plane and 6.44 along c, with a root mean square of 6.57. On their own k-mesh, these sums have 0.28 states per eV and atom at the Fermi level."]}, "run_times": {"this_property": ["r²SCAN single point with band energies (13 atoms, 180 k-points, bands at 42 k-points): 49 s on 4 vCPUs (Intel Xeon).", "r²SCAN single point with band energies, 10 runs (13 atoms, 180 k-points): from 24 s (bands at 94 k-points) to 79 s (bands at 320 k-points) on 16 vCPUs (Intel Xeon), summing to 7.4 min.", "BoltzTraP2, band interpolation and Boltzmann transport, 5 runs (13 atoms): from 9 s (5 bands, 42 irreducible k-points) to 29 s (7 bands, 1,503 irreducible k-points) on 4 vCPUs (AMD EPYC), summing to 84 s.", "Together these used 2.1 vCPU-hours."]}}